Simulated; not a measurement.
{"formula": "Rb2La2USe6", "space_group": "C2/m", "property": "band gap", "method": {"name": "HSE06, without phonons or spin–orbit coupling", "program": "dft", "known_error": "We have no test on such magnets, and in our tests on four magnetic dioxides of actinides HSE06 missed the measured gap by 0.3 eV on average."}, "notes": ["Whether the gap is direct is judged in the zone of the magnetic cell, which is twice as large as the crystal's primitive cell and folds its bands.", "Spin–orbit coupling, which is left out, splits a partly filled f shell, and may change this gap markedly.", "The remaining notes are on the crystal's structure and ground state.", "A partly filled 5f shell has several states in r²SCAN, and a calculation can end in one that is up to 0.1 eV per atom above the lowest, with another gap and another ranking of the magnetic orders.", "The ground state's moments on uranium are the spins alone, without the orbital moments that spin–orbit coupling brings. The real moments on uranium, and their order, may be quite different, or they may vanish.", "r²SCAN puts the filled 5f levels of uranium too high and the empty ones too low, so the real gap may be much wider than r²SCAN's.", "r²SCAN+rVV10 can choose the wrong magnetic order, or give one to a crystal that really has none."], "caution": "The crystal's structure or ground state is in some doubt; see the notes after the results.", "structure": {"cell": {"a": 7.553, "b": 13, "c": 8.362, "beta": 107.84}, "sites": [["Rb", "4g", 0, 0.1706, 0], ["La", "4h", 0, 0.3338, 0.5], ["U", "2c", 0, 0, 0.5], ["Se", "4i", 0.2477, 0, 0.3031], ["Se", "8j", 0.2256, 0.1599, 0.6974]], "relaxed_in": "r²SCAN+rVV10", "starting_structure": "a calculated one from the Alexandria database"}, "values": {"band_gap_eV": 2.65, "gap_type": "indirect", "least_direct_gap_eV": 2.69, "band_gap_with_spin_orbit_eV": null}, "ground_state": {"method": "r²SCAN+rVV10", "program": "dft", "energy_above_hull_meV_per_atom": 35, "band_gap_eV": 0.97, "band_gap_with_spin_orbit_eV": 0.8, "magnetic_order": "antiferromagnetic"}, "notes_on_the_results": {"notes": ["HSE06 with spin–orbit coupling isn't set up here for magnets. The change that the coupling makes in r²SCAN+rVV10 would leave a gap of 2.48 eV, but what it does to this partly filled shell there needn't hold in HSE06.", "The remaining notes are on the crystal's structure and ground state.", "In its magnetic order, a distortion strains the crystal by up to 0.2%, which is averaged out in the structure that is given.", "The ground state's band edges weren't searched for again with spin–orbit coupling, so its gap with that may be too wide."]}, "run_times": {"this_property": ["HSE06 single point with band energies, 2 runs (22 atoms, 12 k-points, bands at 7 k-points, spin-polarised): 68 min to 2.1 h each on 32 vCPUs.", "PBEsol+U single point, with its SCF unconverged (22 atoms, 4 k-points, spin-polarised): 5.7 min on 4 vCPUs (AMD EPYC).", "PBEsol+U single point, 2 runs (22 atoms, 4 k-points, spin-polarised): 23 s to 6.4 min each on 4 vCPUs (AMD EPYC).", "PBEsol+U search for the lowest filling of the orbitals (22 atoms, 4 k-points, spin-polarised, light settings): 5.8 min on 4 vCPUs (AMD EPYC).", "Together these used 105 vCPU-hours."]}}